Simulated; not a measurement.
{"formula": "Mg2SbSe", "space_group": "R-3m", "property": "relaxed structure and formation energy", "method": {"name": "r²SCAN", "program": "dft", "known_error": "On compounds other than oxides and halides in our tests, it missed measured formation enthalpies by 0.06 eV per atom and volumes by 1.6% on average. Its competing phases and elements may have used any of our builds. Put on one zero, their energies agreed within 0.13 meV per atom in nine of ten, but about one magnetic run in fifty ended in another state."}, "notes": ["A learned potential took the relaxation's first steps, and DFT finished it. No distortion of lower symmetry was looked for, except any that an order of spins or orbitals brings, so the crystal may be unstable against one.", "The values with spin–orbit coupling rest on a further run, with no atom moved. All the others leave it out.", "The hull is built from a list of measured and predicted phases of these elements, in the same method. Most of those were relaxed by a learned potential and then loosely by DFT, which in a few left the potential's cell as it was.", "The states at the Fermi level are averaged over about 0.1 eV.", "The formation energy is relative to hcp Mg, rhombohedral Sb and trigonal Se.", "Our list of phases has no other structure of this formula, so none was compared."], "values": {"formation_energy_eV_per_atom": -0.843, "energy_above_hull_meV_per_atom": 109, "cohesive_energy_eV_per_atom": 2.97, "band_gap_eV": 0.0, "states_at_fermi_level_per_eV_per_atom": 0.26, "unenhanced_sommerfeld_coefficient_mJ_per_K2_per_mol_of_atoms": 0.61, "density_g_per_cm3": 4.53, "volume_Å3_per_atom": 22.87, "magnetic_order": "none", "formation_energy_with_spin_orbit_eV_per_atom": -0.843, "band_gap_with_spin_orbit_eV": 0.0, "states_at_fermi_level_with_spin_orbit_per_eV_per_atom": 0.26, "dimensions_of_bonding": 3, "is_polar": false, "nearest_neighbours_Å": {"Mg–Se": 2.72, "Mg–Sb": 2.98}, "neighbours": {"Mg": "3 Se at 2.72 Å and 3 Sb at 2.98 Å", "Sb": "6 Mg at 2.98 Å [octahedron, angles 80 to 100°]", "Se": "6 Mg at 2.72 Å [SeMg₆ octahedron]"}, "shortest_distances_of_other_pairs_Å": {"Mg–Mg": 3.85, "Sb–Sb": 3.85}, "lowest_mixture_of_other_formulas": [{"formula": "MgSe", "space_group": "P6_3mc", "share_of_atoms": 0.5, "formation_energy_eV_per_atom": -1.473, "structure_is_from": "the Materials Project"}, {"formula": "Mg3Sb2", "space_group": "Ia-3", "share_of_atoms": 0.417, "formation_energy_eV_per_atom": -0.517, "structure_is_from": "the Materials Project"}, {"formula": "Sb", "share_of_atoms": 0.083}], "energy_above_that_mixture_meV_per_atom": 109}, "structure": {"cell": {"a": 3.845, "c": 21.431}, "sites": [["Mg", "6c", 0, 0, 0.2402], ["Sb", "3a", 0, 0, 0], ["Se", "3b", 0, 0, 0.5]], "relaxed_in": "r²SCAN", "before_relaxation": {"source": "a calculated one from the Alexandria database", "space_group": "R-3m", "cell": {"a": 3.859, "c": 21.691}, "sites": [["Mg", "6c", 0, 0, 0.24], ["Sb", "3a", 0, 0, 0], ["Se", "3b", 0, 0, 0.5]]}}, "notes_on_the_results": {"notes": ["Through its 3 Se, Mg shares edges with 3 Mg, and corners with 9 Mg (Mg–Se–Mg 90 to 180°). That count leaves out Sb.", "The MgSe in the mixture lies 11 meV per atom below a measured form, which is in space group Fm-3m (COD 9008673).", "The Mg₃Sb₂ in the mixture lies 21 meV per atom below its usual form, which is in space group P-3m1 (COD 1539534).", "No moments survive from a start with parallel spins."]}, "run_times": {"relaxation_and_ground_state": ["The learned potential PET-MAD, first guess at the structure, which DFT may not use (4 atoms): 14 s on 4 vCPUs (AMD EPYC).", "r²SCAN single point, 3 runs (4 atoms): from 6 s (108 k-points, spin-polarised) to 8 s (432 k-points, spin-polarised, light settings) on 4 vCPUs (Intel Xeon), summing to 20 s.", "r²SCAN relaxation (4 atoms, 400 k-points, 5 steps): 10 s on 4 vCPUs (Intel Xeon).", "r²SCAN relaxation (4 atoms, 2,916 k-points, 5 steps): 13 s on 16 vCPUs (Intel Xeon).", "r²SCAN single point with band energies (4 atoms, 500 k-points, bands at 266 k-points): 12 s on 4 vCPUs (Intel Xeon).", "r²SCAN single point with density of states (4 atoms, 1,728 k-points): 17 s on 4 vCPUs (Intel Xeon).", "r²SCAN+SOC single point with density of states (4 atoms, 1,728 k-points): 27 s on 16 vCPUs (Intel Xeon).", "Together these used 16 vCPU-minutes."]}}